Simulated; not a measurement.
{"formula": "CaWO4", "space_group": "I4_1/a", "property": "sound speeds, the Debye temperature, and rough estimates of the thermal conductivity", "method": {"name": "Christoffel's equation for sound, starting from the crystal as relaxed in PBE", "program": "dft", "run_in": "PBE", "by_quantity": ["Debye temperature, longitudinal speed of sound, transverse speed of sound: PBE, from the elastic constants"], "in_general": "The elastic constants, from strained cells in the ground state's own method, give the speeds and the Debye temperature. Cahill's model gives the conductivity of a glass, and Slack's formula a rough one for the crystal, with no scattering calculated and the anharmonicity guessed from Poisson's ratio. In our test on 51 measured crystals, with r²SCAN's elastic constants, Slack's was typically off by a factor of 2.6, either way. The ground state's own program gives the stresses. Our own scripts fit the elastic constants to them, and apply the published formulas."}, "values": {"longitudinal_sound_speed_of_a_polycrystal_in_km/s": 4.42, "shear_sound_speed_of_a_polycrystal_in_km/s": 2.34, "Debye_mean_of_the_sound_speeds_in_km/s": 2.6, "highest_sound_speed_in_any_direction_in_km/s": 4.86, "lowest_sound_speed_in_any_direction_in_km/s": 2.04, "acoustic_impedance_of_a_polycrystal_in_MRayl": 26.1, "Debye_temperature_from_the_elastic_constants_in_K": 325, "least_lattice_thermal_conductivity_at_300_K_by_Cahill's_model_in_W/(m_K)": 0.82, "lattice_thermal_conductivity_at_300_K_by_Slack's_formula_in_W/(m_K)": 2.4}, "structure": {"origin_choice": 2, "cell": {"a": 5.305, "c": 11.523}, "sites": [["Ca", "4a", 0, 0.25, 0.125], ["W", "4b", 0, 0.25, 0.625], ["O", "16f", 0.149, 0.0075, 0.7102]], "relaxed_in": "PBE", "starting_structure": "a measured one from the Crystallography Open Database"}, "notes_on_the_results": {"notes": ["Sound, from the elastic constants by the DFT code's PBE: in a polycrystal 4.42 km/s lengthwise and 2.34 in shear, from a bulk modulus of 72.2 GPa, a shear modulus of 32.3 GPa and a density of 5.90 g/cm³. Its acoustic impedance is 26.1 MRayl.", "The three waves' speeds in km/s are 4.71, 2.36 and 2.17 along a; 4.38, 2.17 and 2.17 along c. Over all directions they range from 2.04 to 4.86.", "Debye temperature: 325 K, from a mean speed of 2.60 km/s, which is over the single crystal's directions and weights the slowest waves most.", "Cahill's model gives 0.82 W/(m K) at 300 K for the conductivity that its lattice would have as a glass, which is roughly the least that it could have.", "Slack's formula gives 2.4 W/(m K) at 300 K, for 12 atoms in the primitive cell and a Grüneisen parameter of 1.81, which is only guessed from Poisson's ratio, 0.31. No scattering of phonons was calculated."]}, "run_times": {"this_calculation": ["PBE relaxation in a fixed cell for the elastic constants, 4 runs (12 atoms, 128 k-points): from 9 s (5 steps) to 24 s (6 steps) on 16 vCPUs (Intel Xeon), summing to 57 s.", "PBE relaxation in a fixed cell for the elastic constants (12 atoms, 128 k-points, 1 step): 4 s on 4 vCPUs (Intel Xeon).", "Together these used 15 vCPU-minutes."]}}